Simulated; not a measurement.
{"material": "amorphous SiO₂/largely crystalline HfO₂ with an oxide layer of 50% Be and 50% Ge", "family": "dipole layers between amorphous silica and largely crystalline hafnia", "design": {"dopant": "Be", "codopant": "Ge", "share": 50}, "added_cations_1e14_per_cm2": {"Be": 3.63, "Ge": 3.63}, "method": "Learned potentials made this structure. NEP89 quenched the two films, and PET-MAD relaxed them, and then, with every mass set to 25 u, melted the middle of the stack at 5000 K, held it at 3200 K for 4.5 ps, cooled it to 1400 K in 9 ps and then to 100 K, and relaxed it. r²SCAN at 500 eV (PAW, Γ point, dipole correction) then relaxed it for up to 12 steps, towards 0.12 eV/Å. Atoms tagged 0 stayed where the potentials put them, and those tagged 2 moved as one body. The undoped stacks' and crystalline oxides' values were calculated beforehand in the DFT code, with the same PAW files. A threshold shift is the vacuum step of a blank, which is the same stack with a layer of HfO₂, less this stack's.", "check_against_measurements": "This method missed its check: for six elements, differences between mean shifts were 0.32 V off, where 0.25 was allowed and predicting no change gives 0.44. That supports a large change's direction, and not its size. The other quantities are unchecked. No measured shift was compared for Be. No measured shift was compared for Ge.", "limits": "There is no silicon channel, gate metal or fixed charge, and the layer was put at the interface by hand. The potentials have no explicit long-range electrostatics. PET-MAD's energies favour large dipoles more than r²SCAN's do, so it probably exaggerates differences between layers. The slab's free faces can set its gap. The melt's height is fixed by an assumed volume for each oxide, which the added thickness mostly repeats.", "note": "This is one small glass. Its step scatters from glass to glass by 0.6 to 1.2 V, depending on the layer, so only the mean of many is a prediction. A state's shares are as the DFT code divides it among the atoms, and another division would give other shares.", "zero_of_the_shifts": "The blank only adds HfO₂ to HfO₂, which should shift nothing, yet its vacuum step lies 0.26 ± 0.05 V from that of the stack with no layer, for an unknown cause. So the zero of these shifts is unsure by about that much, and those from the blank were mostly more negative than the measured ones.", "threshold_shift_of_all_cells_V": {"mean": 0.158, "standard_error": 0.072, "cells": 126, "mean_from_the_stack_with_no_layer": 0.423}, "r2SCAN": {"vacuum_step_hafnia_less_silica_eV": -2.299, "slab_gap_eV": 4.1, "highest_filled_state_shares": {"O": 0.95, "Si": 0.03, "Hf": 0.0, "Ge": 0.01, "Be": 0.01}, "lowest_empty_state_shares": {"O": 0.39, "Si": 0.0, "Hf": 0.61, "Ge": 0.0, "Be": 0.0}, "threshold_shift_V": 0.681, "largest_force_left_eV_per_angstrom": 0.098, "dopants": {"Be": {"effective_coordination_number": 2.96, "oxygen_bond_angstrom": 1.551, "share_of_its_oxygens_on_Si": 0.5, "share_of_its_oxygens_on_Hf": 0.5}, "Ge": {"effective_coordination_number": 3.96, "oxygen_bond_angstrom": 1.747, "share_of_its_oxygens_on_Si": 0.53, "share_of_its_oxygens_on_Hf": 0.33}}, "Si_O_Si_bridges": 37, "oxygens_on_one_Si": 23, "O_O_bonds": 0}, "structure_from_the_learned_potentials": {"cell_angstrom": [10.5, 10.5, 28.0], "elements": "O O O O Si O Si O O O O O Si O O Si Si Si O Si Si O O O Si O Si O O Si O O O Si O O O O O Si Si O O Si O O O O O Si Si O O O O O O Si Si O Si O O O Si Si O O Si O O Si O O Hf Hf O O O O O O O O O Hf Hf O Hf O Hf Hf Hf Hf O O Hf O Hf O O O O O O O O Hf Hf O Hf Hf Hf O O O Hf O O O O O O Hf O Hf O O O O O O Hf Hf O O O Hf O O O O Hf Hf Ge O O O Be Ge O O Be O O O O Ge Be O O O Be Ge", "tags": "10110000110111101011100100001110110111110001000101110100000011100101001011211212112221121211122221221211121222221122222121121111121221211112221211111111111111111111", "positions_angstrom": [[4.25, 5.859, 15.673], [8.443, 6.073, 7.612], [8.924, 2.307, 12.314], [5.182, 9.77, 11.805], [9.724, 2.888, 8.094], [2.887, 0.908, 7.798], [4.263, 3.494, 6.766], [10.034, 6.24, 5.602], [3.194, 7.643, 10.327], [6.543, 3.802, 11.777], [4.219, 4.968, 6.099], [2.177, 5.267, 9.744], [3.616, 1.749, 9.006], [10.098, 7.378, 14.693], [0.281, 3.863, 11.132], [7.697, 0.242, 5.623], [2.086, 0.942, 11.452], [8.454, 5.959, 5.979], [9.404, 2.117, 9.554], [4.402, 4.435, 14.658], [8.905, 9.188, 17.755], [3.634, 6.554, 7.961], [2.22, 6.694, 5.796], [6.868, 6.289, 15.059], [1.938, 1.7, 6.712], [7.77, 4.581, 5.389], [6.352, 8.117, 5.883], [4.83, 7.526, 5.739], [10.128, 6.317, 10.056], [5.9, 0.173, 10.638], [7.672, 5.472, 9.948], [3.028, 2.708, 6.01], [8.91, 8.781, 8.744], [9.012, 5.632, 9.07], [8.655, 2.882, 6.906], [0.846, 9.106, 9.843], [2.89, 1.211, 12.843], [0.79, 6.501, 16.991], [2.573, 1.878, 10.244], [10.046, 2.429, 11.034], [7.491, 9.409, 8.266], [9.236, 10.458, 5.18], [0.541, 7.594, 7.697], [5.118, 7.33, 15.905], [6.641, 9.567, 5.151], [3.904, 3.24, 8.358], [10.012, 4.357, 8.728], [6.714, 9.722, 9.627], [6.643, 8.289, 7.466], [3.48, 6.277, 9.555], [7.312, 4.647, 15.314], [2.925, 7.72, 13.471], [7.672, 0.173, 7.257], [7.85, 8.329, 13.465], [0.144, 10.117, 7.464], [0.609, 8.67, 5.296], [5.844, 3.1, 6.595], [0.024, 8.908, 8.545], [0.727, 7.261, 6.097], [7.322, 1.73, 5.071], [0.831, 5.35, 10.644], [0.501, 1.216, 11.525], [4.836, 5.563, 10.139], [1.306, 0.767, 5.54], [0.179, 10.134, 5.834], [6.7, 7.253, 13.691], [0.671, 2.4, 7.512], [5.956, 3.999, 14.642], [3.73, 6.478, 6.363], [7.495, 7.1, 5.337], [4.857, 0.951, 9.626], [7.357, 3.101, 5.978], [0.064, 5.505, 19.345], [10.163, 9.098, 19.17], [7.395, 7.222, 22.501], [0.764, 3.71, 18.794], [5.426, 8.069, 14.447], [8.543, 1.973, 22.929], [8.769, 4.668, 14.665], [8.869, 3.724, 21.116], [4.659, 0.509, 17.2], [0.55, 2.154, 14.237], [3.293, 5.469, 22.926], [0.896, 3.72, 20.923], [0.856, 8.972, 22.881], [0.956, 0.347, 18.681], [8.905, 2.192, 17.098], [8.544, 8.971, 22.929], [6.44, 3.714, 18.743], [6.144, 3.725, 20.916], [3.896, 5.512, 17.778], [3.547, 2.246, 17.738], [0.839, 7.335, 18.712], [7.396, 3.723, 22.502], [3.299, 8.976, 22.925], [6.103, 8.974, 22.87], [4.735, 8.975, 21.396], [7.499, 3.974, 16.799], [9.987, 8.973, 21.407], [3.298, 1.973, 22.925], [7.656, 5.259, 19.148], [3.615, 3.723, 21.108], [4.109, 8.441, 16.61], [6.839, 1.183, 11.395], [2.111, 9.275, 18.369], [3.619, 7.223, 21.116], [3.522, 3.18, 15.24], [4.734, 1.975, 21.395], [7.398, 0.221, 22.502], [0.854, 1.974, 22.884], [9.986, 1.974, 21.408], [2.148, 3.721, 22.506], [5.93, 0.201, 18.793], [8.467, 1.756, 15.205], [8.868, 7.226, 21.111], [6.098, 5.474, 22.873], [2.148, 7.223, 22.506], [6.145, 7.221, 20.914], [0.897, 7.226, 20.922], [8.866, 7.493, 18.008], [3.618, 0.225, 21.109], [5.052, 5.366, 19.339], [5.84, 6.862, 17.318], [2.153, 0.222, 22.507], [3.837, 5.002, 13.247], [10.419, 5.591, 15.5], [7.329, 1.85, 18.34], [10.066, 2.084, 19.147], [9.729, 0.204, 17.442], [0.851, 5.477, 22.874], [9.835, 10.201, 13.813], [8.541, 5.475, 22.925], [4.732, 5.472, 21.398], [3.719, 9.466, 13.035], [6.102, 1.976, 22.869], [1.546, 5.234, 14.542], [2.888, 6.99, 18.6], [7.098, 7.059, 18.912], [4.784, 9.046, 19.226], [8.871, 0.223, 21.116], [0.897, 0.222, 20.926], [6.146, 0.222, 20.916], [2.342, 1.64, 14.779], [9.982, 5.476, 21.401], [9.513, 1.439, 13.857], [7.474, 9.423, 18.569], [4.941, 2.002, 19.299], [2.49, 4.127, 17.841], [7.274, 2.508, 11.824], [2.4, 6.081, 13.28], [1.986, 1.242, 16.738], [8.384, 9.121, 16.143], [4.041, 9.955, 16.231], [2.448, 9.845, 11.47], [1.252, 6.125, 12.001], [10.258, 3.697, 16.997], [2.16, 1.957, 19.155], [6.304, 5.308, 11.036], [3.508, 8.489, 18.327], [3.519, 10.389, 14.854], [4.956, 3.73, 17.385], [6.318, 6.532, 12.332], [2.145, 8.699, 10.43], [9.116, 8.788, 14.592]]}, "structure_after_r2SCAN": {"cell_angstrom": [10.5, 10.5, 28.0], "elements": "O O O O Si O Si O O O O O Si O O Si Si Si O Si Si O O O Si O Si O O Si O O O Si O O O O O Si Si O O Si O O O O O Si Si O O O O O O Si Si O Si O O O Si Si O O Si O O Si O O Hf Hf O O O O O O O O O Hf Hf O Hf O Hf Hf Hf Hf O O Hf O Hf O O O O O O O O Hf Hf O Hf Hf Hf O O O Hf O O O O O O Hf O Hf O O O O O O Hf Hf O O O Hf O O O O Hf Hf Ge O O O Be Ge O O Be O O O O Ge Be O O O Be Ge", "tags": "10110000110111101011100100001110110111110001000101110100000011100101001011211212112221121211122221221211121222221122222121121111121221211112221211111111111111111111", "positions_angstrom": [[4.3, 6.402, 15.545], [8.443, 6.073, 7.612], [8.891, 2.57, 12.265], [5.242, 9.999, 11.836], [9.724, 2.888, 8.094], [2.887, 0.908, 7.798], [4.263, 3.494, 6.766], [10.034, 6.24, 5.602], [3.207, 7.756, 10.319], [6.481, 4.014, 11.888], [4.219, 4.968, 6.099], [2.236, 5.351, 9.81], [3.59, 1.774, 8.985], [10.081, 7.799, 14.529], [0.319, 3.981, 11.128], [7.697, 0.242, 5.623], [2.028, 1.11, 11.384], [8.454, 5.959, 5.979], [9.382, 2.167, 9.559], [4.478, 4.925, 14.606], [8.943, 9.83, 17.619], [3.634, 6.554, 7.961], [2.22, 6.694, 5.796], [7.039, 6.778, 14.893], [1.938, 1.7, 6.712], [7.77, 4.581, 5.389], [6.352, 8.117, 5.883], [4.83, 7.526, 5.739], [10.152, 6.369, 10.009], [5.942, 0.314, 10.595], [7.722, 5.461, 9.974], [3.028, 2.708, 6.01], [8.905, 8.777, 8.748], [9.035, 5.644, 9.056], [8.655, 2.882, 6.906], [0.833, 9.13, 9.853], [2.843, 1.487, 12.741], [0.797, 7.13, 16.839], [2.494, 2.004, 10.153], [10.026, 2.579, 11.004], [7.491, 9.409, 8.266], [9.236, 10.458, 5.18], [0.541, 7.594, 7.697], [5.112, 7.901, 15.763], [6.641, 9.567, 5.151], [3.904, 3.24, 8.358], [10.012, 4.357, 8.728], [6.723, 9.792, 9.624], [6.643, 8.289, 7.466], [3.509, 6.382, 9.562], [7.413, 5.16, 15.166], [2.879, 8.094, 13.442], [7.672, 0.173, 7.257], [7.851, 8.835, 13.323], [0.144, 10.117, 7.464], [0.609, 8.67, 5.296], [5.844, 3.1, 6.595], [0.024, 8.908, 8.545], [0.727, 7.261, 6.097], [7.322, 1.73, 5.071], [0.863, 5.468, 10.653], [0.45, 1.354, 11.52], [4.893, 5.72, 10.132], [1.306, 0.767, 5.54], [0.179, 10.134, 5.834], [6.768, 7.684, 13.53], [0.671, 2.4, 7.512], [6.027, 4.502, 14.587], [3.73, 6.478, 6.363], [7.495, 7.1, 5.337], [4.812, 0.984, 9.624], [7.357, 3.101, 5.978], [0.097, 6.17, 19.205], [10.195, 9.792, 19.029], [7.436, 7.923, 22.349], [0.814, 4.379, 18.65], [5.457, 8.502, 14.272], [8.584, 2.673, 22.777], [8.87, 5.061, 14.53], [8.91, 4.424, 20.964], [4.695, 1.133, 17.06], [0.574, 2.589, 14.155], [3.334, 6.17, 22.775], [0.936, 4.42, 20.771], [0.897, 9.672, 22.73], [1.005, 1.01, 18.5], [8.932, 2.822, 16.996], [8.585, 9.671, 22.777], [6.479, 4.391, 18.598], [6.184, 4.425, 20.764], [3.913, 6.184, 17.65], [3.588, 2.907, 17.55], [0.828, 7.987, 18.546], [7.436, 4.423, 22.351], [3.34, 9.677, 22.774], [6.143, 9.674, 22.718], [4.776, 9.675, 21.244], [7.578, 4.575, 16.698], [10.027, 9.674, 21.255], [3.339, 2.674, 22.773], [7.687, 5.942, 18.998], [3.655, 4.423, 20.956], [4.123, 9.004, 16.477], [6.864, 1.422, 11.231], [2.152, 9.926, 18.248], [3.66, 7.924, 20.964], [3.61, 3.647, 15.191], [4.775, 2.675, 21.244], [7.439, 0.922, 22.35], [0.895, 2.675, 22.732], [10.027, 2.674, 21.256], [2.189, 4.422, 22.354], [5.97, 0.883, 18.645], [8.47, 2.258, 15.147], [8.908, 7.926, 20.959], [6.139, 6.174, 22.721], [2.189, 7.923, 22.355], [6.186, 7.922, 20.762], [0.938, 7.926, 20.77], [8.932, 8.145, 17.932], [3.659, 0.926, 20.957], [5.098, 6.073, 19.189], [5.924, 7.485, 17.125], [2.194, 0.923, 22.356], [3.894, 5.415, 13.177], [10.47, 6.058, 15.404], [7.359, 2.496, 18.243], [10.106, 2.752, 18.999], [9.751, 0.844, 17.29], [0.891, 6.178, 22.722], [9.905, 10.644, 13.786], [8.581, 6.176, 22.774], [4.773, 6.173, 21.246], [3.733, 9.815, 13.016], [6.143, 2.676, 22.718], [1.64, 5.642, 14.552], [2.885, 7.627, 18.492], [7.118, 7.731, 18.763], [4.819, 9.701, 19.081], [8.912, 0.923, 20.964], [0.938, 0.922, 20.775], [6.187, 0.922, 20.764], [2.396, 2.125, 14.644], [10.023, 6.176, 21.25], [9.529, 1.858, 13.835], [7.496, 10.084, 18.403], [4.961, 2.684, 19.138], [2.535, 4.791, 17.701], [7.234, 2.73, 11.782], [2.425, 6.442, 13.215], [2.02, 1.81, 16.606], [8.449, 9.659, 16.015], [4.065, 10.532, 16.153], [2.479, 10.042, 11.402], [1.23, 6.31, 11.993], [10.318, 4.321, 16.865], [2.195, 2.631, 18.976], [6.342, 5.49, 11.054], [3.518, 9.12, 18.259], [3.54, 10.877, 14.776], [4.999, 4.411, 17.25], [6.423, 6.852, 12.224], [2.168, 8.828, 10.422], [9.128, 9.225, 14.466]]}, "run_times": ["melt and quench of 2 cells with the learned potential PET-MAD, 64 runs (164 atoms): 3,076 to 6,267 s each on 4 vCPUs (AMD EPYC).", "r²SCAN relaxation, 128 runs (164 atoms): 103 to 547 s each on 16 vCPUs (AMD EPYC, Intel Xeon).", "HSE06 single point, 4 runs (164 atoms): 415 to 1,285 s each on 16 vCPUs (AMD EPYC, Intel Xeon)."]}